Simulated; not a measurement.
{"formula": "ScGaO3", "space_group": "Pnma", "property": "Bader charges", "method": {"name": "r²SCAN, with Bader's analysis of the density", "program": "our DFT code", "known_error": "In our tests on over 100 crystals, our DFT code's and VASP's mean charges of an element differed by 0.01 e in the median, and by about 0.3 e at most, in perchlorates, where our DFT code's match a calculation with all the electrons."}, "notes": ["A Bader charge is not an oxidation state: in a salt it's usually smaller, and in an alloy it also counts how the atoms share the space.", "Our own script averages the atoms' charges, and gives any maximum of the density on a bond between two like atoms of a non-metal or metalloid to those atoms.", "The remaining notes are on the crystal's structure and ground state.", "The gap in r²SCAN is typically 20 to 30% too narrow, by our tests."], "caution": "The crystal's structure or ground state is in some doubt; see the notes after the results.", "structure": {"cell": {"a": 5.335, "b": 7.483, "c": 5.013}, "sites": [["Sc", "4c", 0.0705, 0.25, 0.4746], ["Ga", "4a", 0, 0, 0], ["O", "4c", 0.4408, 0.25, 0.639], ["O", "8d", 0.1912, 0.5708, 0.6874]], "relaxed_in": "r²SCAN", "starting_structure": "a calculated one from the Materials Project"}, "values": {"mean_charges_e": {"Sc": 2.11, "Ga": 2.0, "O": -1.37}, "mean_basin_volumes_Å3": {"Sc": 8.4, "Ga": 6.7, "O": 11.6}}, "ground_state": {"method": "r²SCAN", "program": "our DFT code", "energy_above_hull_meV_per_atom": 56, "magnetic_order": "none"}, "notes_on_the_results": {"notes": ["The remaining notes are on the crystal's structure and ground state.", "The crystal lies 56 meV per atom above another structure of this formula, one from the Materials Project in space group P6_3cm."]}, "run_times": {"this_property": ["Our DFT code, r²SCAN single point with Bader charges (20 atoms, 200 k-points): 24 s on 4 vCPUs (AMD EPYC)."]}}